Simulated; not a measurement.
{"series": "GaN with 8 Y on cation sites, in a cell of 48 formula units, as a film", "what_changes": "the strain", "about": "These values are gathered from the members' own records, and the series may have further members that aren't given here. A pair of members is compared in the methods that have both. The methods disagree on it if two put it in opposite orders, each by more than any stated margin, and it's otherwise too close to tell if one is within that margin. Signs are counted likewise. A percentage is null where the mean size is within the margin. Agreement between methods doesn't show that they're right.", "quantities": [{"quantity": "the wurtzite phase's gap, in eV", "methods_and_checks": ["DFT, from structures that the learned potential PET-MAD proposed. Each semilocal functional has its own relaxations, and any other method is a single point on those of r²SCAN+rVV10. A film is a bulk cell, strained from its own composition's stress-free wurtzite phase. The gap counts a defect's level. The nearest checks against measurements follow. The HSE06 gap, against AlScN, AlBN, AlYN and ZnMgO films: 12% off on 13 values (mark 10%); the changes are 39% off; 7 of 8 go the right way. This missed our marks."], "members": [{"member": "-3%", "r²SCAN+rVV10": 2.37, "r²SCAN": 2.39, "PBEsol": 1.92, "LDA": 2.09, "HSE06": 3.28}, {"member": "-2%", "r²SCAN+rVV10": 2.37, "r²SCAN": 2.38, "PBEsol": 1.92, "LDA": 2.1, "HSE06": 3.27}, {"member": "-1%", "r²SCAN+rVV10": 2.36, "r²SCAN": 2.37, "PBEsol": 1.91, "LDA": 2.09, "HSE06": 3.26}, {"member": "0%", "r²SCAN+rVV10": 2.33, "r²SCAN": 2.33, "PBEsol": 1.89, "LDA": 2.07, "HSE06": 3.16}, {"member": "1%", "r²SCAN+rVV10": 2.19, "r²SCAN": 2.19, "PBEsol": 1.76, "LDA": 1.96, "HSE06": 3.01}, {"member": "2%", "r²SCAN+rVV10": 2.04, "r²SCAN": 2.04, "PBEsol": 1.61, "LDA": 1.81, "HSE06": 2.86}, {"member": "3%", "r²SCAN+rVV10": 1.89, "r²SCAN": 1.89, "PBEsol": 1.47, "LDA": 1.66, "HSE06": 2.7}], "agreement": {"margin": 0.03, "all methods": {"on_each_member's_sign": {"agree": 7, "disagree": 0}, "on_each_pair's_order": {"agree": 15, "disagree": 0, "too_close_to_tell": 6}}, "r²SCAN against r²SCAN+rVV10": {"on_each_member's_sign": {"agree": 7, "disagree": 0}, "on_each_pair's_order": {"agree": 17, "disagree": 0, "too_close_to_tell": 4}, "mean_difference": 0.00571, "mean_absolute_difference_as_percent_of_the_mean_size": 0.3, "mean_absolute_difference_in_changes_between_members_as_percent_of_their_mean_size": 4.0}, "PBEsol against r²SCAN+rVV10": {"on_each_member's_sign": {"agree": 7, "disagree": 0}, "on_each_pair's_order": {"agree": 15, "disagree": 0, "too_close_to_tell": 6}, "mean_difference": -0.439, "mean_absolute_difference_as_percent_of_the_mean_size": 19.7, "mean_absolute_difference_in_changes_between_members_as_percent_of_their_mean_size": 6.6}, "LDA against r²SCAN+rVV10": {"on_each_member's_sign": {"agree": 7, "disagree": 0}, "on_each_pair's_order": {"agree": 15, "disagree": 0, "too_close_to_tell": 6}, "mean_difference": -0.253, "mean_absolute_difference_as_percent_of_the_mean_size": 11.4, "mean_absolute_difference_in_changes_between_members_as_percent_of_their_mean_size": 11.9}, "HSE06 against r²SCAN+rVV10": {"on_each_member's_sign": {"agree": 7, "disagree": 0}, "on_each_pair's_order": {"agree": 17, "disagree": 0, "too_close_to_tell": 4}, "mean_difference": 0.856, "mean_absolute_difference_as_percent_of_the_mean_size": 38.5, "mean_absolute_difference_in_changes_between_members_as_percent_of_their_mean_size": 23.8}}}, {"quantity": "the barrier to uniform reversal by the layered hexagonal structure, in meV per formula unit", "methods_and_checks": ["DFT, from structures that the learned potential PET-MAD proposed. Each semilocal functional has its own relaxations, and any other method is a single point on those of r²SCAN+rVV10. A film is a bulk cell, strained from its own composition's stress-free wurtzite phase. A barrier is its top over the starting state, so it leaves out the larger climb from any lower structure on the way. Barriers have no measured values. The nearest checks against measurements follow, for r²SCAN+rVV10. The steepest slope of a uniform reversal's energy against its polarisation, in stress-free cells, against alloy films' coercive fields: 4.0 times as large on 9 values (mark 50%). This missed our marks. In clamped AlScN it's 6 times. Films switch by nuclei and moving walls. That slope's relative changes, against those of coercive fields: the changes are 39% off; 12 of 14 go the right way. This met our marks."], "members": [{"member": "-3%", "r²SCAN+rVV10": 551.1, "r²SCAN": 531.0, "PBEsol": 520.5, "LDA": 548.5, "HSE06": 539.1}, {"member": "-2%", "r²SCAN+rVV10": 528.7, "r²SCAN": 505.9, "PBEsol": 498.4, "LDA": 527.3, "HSE06": 514.3}, {"member": "-1%", "r²SCAN+rVV10": 491.4, "r²SCAN": 478.3, "PBEsol": 463.8, "LDA": 489.3, "HSE06": 486.0}, {"member": "0%", "r²SCAN+rVV10": 446.7, "r²SCAN": 439.5, "PBEsol": 420.2, "LDA": 442.2, "HSE06": 445.2}, {"member": "1%", "r²SCAN+rVV10": 402.8, "r²SCAN": 400.0, "PBEsol": 377.2, "LDA": 395.6, "HSE06": 404.8}, {"member": "2%", "r²SCAN+rVV10": 361.0, "r²SCAN": 361.8, "PBEsol": 336.3, "LDA": 351.6, "HSE06": 365.7}, {"member": "3%", "r²SCAN+rVV10": 321.4, "r²SCAN": 325.0, "PBEsol": 297.6, "LDA": 310.3, "HSE06": 328.5}], "agreement": {"margin": 2.0, "all methods": {"on_each_member's_sign": {"agree": 7, "disagree": 0}, "on_each_pair's_order": {"agree": 21, "disagree": 0}}, "r²SCAN against r²SCAN+rVV10": {"on_each_member's_sign": {"agree": 7, "disagree": 0}, "on_each_pair's_order": {"agree": 21, "disagree": 0}, "mean_difference": -8.8, "mean_absolute_difference_as_percent_of_the_mean_size": 2.3, "mean_absolute_difference_in_changes_between_members_as_percent_of_their_mean_size": 11.8}, "PBEsol against r²SCAN+rVV10": {"on_each_member's_sign": {"agree": 7, "disagree": 0}, "on_each_pair's_order": {"agree": 21, "disagree": 0}, "mean_difference": -27.0, "mean_absolute_difference_as_percent_of_the_mean_size": 6.1, "mean_absolute_difference_in_changes_between_members_as_percent_of_their_mean_size": 3.0}, "LDA against r²SCAN+rVV10": {"on_each_member's_sign": {"agree": 7, "disagree": 0}, "on_each_pair's_order": {"agree": 21, "disagree": 0}, "mean_difference": -5.47, "mean_absolute_difference_as_percent_of_the_mean_size": 1.2, "mean_absolute_difference_in_changes_between_members_as_percent_of_their_mean_size": 4.3}, "HSE06 against r²SCAN+rVV10": {"on_each_member's_sign": {"agree": 7, "disagree": 0}, "on_each_pair's_order": {"agree": 21, "disagree": 0}, "mean_difference": -2.79, "mean_absolute_difference_as_percent_of_the_mean_size": 1.5, "mean_absolute_difference_in_changes_between_members_as_percent_of_their_mean_size": 9.5}}}, {"quantity": "the barrier on the lowest free path found, in meV per formula unit", "methods_and_checks": ["DFT, from structures that the learned potential PET-MAD proposed. Each semilocal functional has its own relaxations, and any other method is a single point on those of r²SCAN+rVV10. A film is a bulk cell, strained from its own composition's stress-free wurtzite phase. A barrier is its top over the starting state, so it leaves out the larger climb from any lower structure on the way. On a free path the rows of atoms needn't reverse in step, so its barrier depends on the cell's size. The main method is r²SCAN+rVV10. The other methods have only the saddle that is highest in the main one. Barriers have no measured values. The nearest checks against measurements follow, for r²SCAN+rVV10. The steepest slope of a uniform reversal's energy against its polarisation, in stress-free cells, against alloy films' coercive fields: 4.0 times as large on 9 values (mark 50%). This missed our marks. In clamped AlScN it's 6 times. Films switch by nuclei and moving walls. That slope's relative changes, against those of coercive fields: the changes are 39% off; 12 of 14 go the right way. This met our marks."], "members": [{"member": "-3%", "r²SCAN+rVV10": 99.0, "r²SCAN": 92.8, "PBEsol": 93.1, "LDA": 100.0, "HSE06": 90.4}, {"member": "-2%", "r²SCAN+rVV10": 97.0, "r²SCAN": 90.7, "PBEsol": 91.3, "LDA": 98.1, "HSE06": 88.0}, {"member": "-1%", "r²SCAN+rVV10": 97.1, "r²SCAN": 91.8, "PBEsol": 91.7, "LDA": 97.7, "HSE06": 90.4}, {"member": "0%", "r²SCAN+rVV10": 95.3, "r²SCAN": 89.6, "PBEsol": 89.8, "LDA": 96.3, "HSE06": 87.5}, {"member": "1%", "r²SCAN+rVV10": 86.3, "r²SCAN": 81.8, "PBEsol": 81.7, "LDA": 86.9, "HSE06": 80.9}, {"member": "2%", "r²SCAN+rVV10": 80.9, "r²SCAN": 77.0, "PBEsol": 76.6, "LDA": 81.3, "HSE06": 76.3}, {"member": "3%", "r²SCAN+rVV10": 76.3, "r²SCAN": 72.5, "PBEsol": 72.3, "LDA": 76.7, "HSE06": 71.5}], "agreement": {"margin": 2.0, "all methods": {"on_each_member's_sign": {"agree": 7, "disagree": 0}, "on_each_pair's_order": {"agree": 16, "disagree": 0, "too_close_to_tell": 5}}, "r²SCAN against r²SCAN+rVV10": {"on_each_member's_sign": {"agree": 7, "disagree": 0}, "on_each_pair's_order": {"agree": 16, "disagree": 0, "too_close_to_tell": 5}, "mean_difference": -5.1, "mean_absolute_difference_as_percent_of_the_mean_size": 5.6, "mean_absolute_difference_in_changes_between_members_as_percent_of_their_mean_size": 12.0}, "PBEsol against r²SCAN+rVV10": {"on_each_member's_sign": {"agree": 7, "disagree": 0}, "on_each_pair's_order": {"agree": 16, "disagree": 0, "too_close_to_tell": 5}, "mean_difference": -5.06, "mean_absolute_difference_as_percent_of_the_mean_size": 5.6, "mean_absolute_difference_in_changes_between_members_as_percent_of_their_mean_size": 8.5}, "LDA against r²SCAN+rVV10": {"on_each_member's_sign": {"agree": 7, "disagree": 0}, "on_each_pair's_order": {"agree": 16, "disagree": 0, "too_close_to_tell": 5}, "mean_difference": 0.729, "mean_absolute_difference_as_percent_of_the_mean_size": 0.8, "mean_absolute_difference_in_changes_between_members_as_percent_of_their_mean_size": 3.3}, "HSE06 against r²SCAN+rVV10": {"on_each_member's_sign": {"agree": 7, "disagree": 0}, "on_each_pair's_order": {"agree": 16, "disagree": 0, "too_close_to_tell": 5}, "mean_difference": -6.7, "mean_absolute_difference_as_percent_of_the_mean_size": 7.4, "mean_absolute_difference_in_changes_between_members_as_percent_of_their_mean_size": 20.9}}}, {"quantity": "the polarisation that reverses by the layered hexagonal structure, in μC/cm²", "methods_and_checks": ["DFT, from structures that the learned potential PET-MAD proposed. Each semilocal functional has its own relaxations, and any other method is a single point on those of r²SCAN+rVV10. A film is a bulk cell, strained from its own composition's stress-free wurtzite phase. The nearest checks against measurements follow, for r²SCAN+rVV10. The polarisation, against the remanent one of AlScN, AlBN, AlYN, AlGdN, GaScN and ZnMgO films: 7% off on 15 values (mark 10%); the changes are 37% off; 6 of 6 go the right way. This met our marks."], "members": [{"member": "-3%", "r²SCAN+rVV10": 135.1, "r²SCAN": 134.2, "PBEsol": 134.8, "LDA": 137.7}, {"member": "-2%", "r²SCAN+rVV10": 130.3, "r²SCAN": 129.5, "PBEsol": 130.0, "LDA": 132.7}, {"member": "-1%", "r²SCAN+rVV10": 125.5, "r²SCAN": 124.8, "PBEsol": 125.2, "LDA": 127.7}, {"member": "0%", "r²SCAN+rVV10": 120.7, "r²SCAN": 120.1, "PBEsol": 120.5, "LDA": 122.8}, {"member": "1%", "r²SCAN+rVV10": 116.0, "r²SCAN": 115.6, "PBEsol": 115.8, "LDA": 117.9}, {"member": "2%", "r²SCAN+rVV10": 111.5, "r²SCAN": 111.3, "PBEsol": 111.3, "LDA": 113.2}, {"member": "3%", "r²SCAN+rVV10": 107.2, "r²SCAN": 107.2, "PBEsol": 107.0, "LDA": 108.6}], "agreement": {"margin": 0.3, "all methods": {"on_each_member's_sign": {"agree": 7, "disagree": 0}, "on_each_pair's_order": {"agree": 21, "disagree": 0}}, "r²SCAN against r²SCAN+rVV10": {"on_each_member's_sign": {"agree": 7, "disagree": 0}, "on_each_pair's_order": {"agree": 21, "disagree": 0}, "mean_difference": -0.514, "mean_absolute_difference_as_percent_of_the_mean_size": 0.4, "mean_absolute_difference_in_changes_between_members_as_percent_of_their_mean_size": 3.2}, "PBEsol against r²SCAN+rVV10": {"on_each_member's_sign": {"agree": 7, "disagree": 0}, "on_each_pair's_order": {"agree": 21, "disagree": 0}, "mean_difference": -0.243, "mean_absolute_difference_as_percent_of_the_mean_size": 0.2, "mean_absolute_difference_in_changes_between_members_as_percent_of_their_mean_size": 0.5}, "LDA against r²SCAN+rVV10": {"on_each_member's_sign": {"agree": 7, "disagree": 0}, "on_each_pair's_order": {"agree": 21, "disagree": 0}, "mean_difference": 2.04, "mean_absolute_difference_as_percent_of_the_mean_size": 1.7, "mean_absolute_difference_in_changes_between_members_as_percent_of_their_mean_size": 4.1}}}]}